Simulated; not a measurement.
{"series": "A metal's adatom takes a ligand from the terrace and desorbs (the metal and its face: Ag on Ag(111); the atoms of that element that it already has: 0; its other ligands, which are O atoms: 0; the atoms of that element on the cell's terrace: 1)", "what_changes": "the element that it takes", "about": "These values are gathered from the members' own records, and the series may have further members that aren't given here. A pair of members is compared in the methods that have both. The methods disagree on it if two put it in opposite orders, each by more than any stated margin, and it's otherwise too close to tell if one is within that margin. Signs are counted likewise. A percentage is null where the mean size is within the margin. Agreement between methods doesn't show that they're right.", "quantities": [{"quantity": "the barrier to the ligand's uptake, from the lowest earlier minimum, in eV", "methods_and_checks": ["Plane-wave PAW DFT on slabs in the DFT code, with no zero-point terms. A learned potential proposed the structures, r²SCAN+rVV10 converged them, and any other method is a single point on those. This sort of step hasn't been checked against measurements. In a related check of 14 measured bonds of H, O, Cl and I atoms to metals, r²SCAN+rVV10 overbound by a mean 12% (28% in the four with a halogen), where RPBE erred by 5%. RPBE has no dispersion term, so can put a state that dispersion binds, as it does a large adsorbed molecule, far too high. The methods' agreement is therefore also counted without it. Each member's path starts from just one arrangement. So a difference of several tenths of an eV, or as much as a barrier itself, may only reflect the side from which the ligand comes, or a missed path."], "members": [{"member": "Cl", "note": "The barrier's saddle is that of the approach across the terrace, with the new bond's atoms still 3.5 Å apart.", "r²SCAN+rVV10": 0.08, "rev-vdW-DF2": 0.08, "RPBE": 0.05}, {"member": "Br", "note": "The barrier's saddle is that of the approach across the terrace, with the new bond's atoms still 3.6 Å apart.", "r²SCAN+rVV10": 0.06, "rev-vdW-DF2": 0.06, "RPBE": 0.04}], "agreement": {"margin": 0.03, "all methods but RPBE": {"on_each_member's_sign": {"agree": 2, "disagree": 0}, "on_each_pair's_order": {"agree": 0, "disagree": 0, "too_close_to_tell": 1}}, "all methods": {"on_each_member's_sign": {"agree": 2, "disagree": 0}, "on_each_pair's_order": {"agree": 0, "disagree": 0, "too_close_to_tell": 1}}, "rev-vdW-DF2 against r²SCAN+rVV10": {"on_each_member's_sign": {"agree": 2, "disagree": 0}, "on_each_pair's_order": {"agree": 0, "disagree": 0, "too_close_to_tell": 1}, "mean_difference": 0.0, "mean_absolute_difference_as_percent_of_the_mean_size": 0.0, "mean_absolute_difference_in_changes_between_members_as_percent_of_their_mean_size": null}, "RPBE against r²SCAN+rVV10": {"on_each_member's_sign": {"agree": 2, "disagree": 0}, "on_each_pair's_order": {"agree": 0, "disagree": 0, "too_close_to_tell": 1}, "mean_difference": -0.025, "mean_absolute_difference_as_percent_of_the_mean_size": 35.7, "mean_absolute_difference_in_changes_between_members_as_percent_of_their_mean_size": null}}}, {"quantity": "the reaction energy of the ligand's uptake, to the lowest adsorbed product found, in eV", "methods_and_checks": ["Plane-wave PAW DFT on slabs in the DFT code, with no zero-point terms. A learned potential proposed the structures, r²SCAN+rVV10 converged them, and any other method is a single point on those. This sort of step hasn't been checked against measurements. In a related check of 14 measured bonds of H, O, Cl and I atoms to metals, r²SCAN+rVV10 overbound by a mean 12% (28% in the four with a halogen), where RPBE erred by 5%. RPBE has no dispersion term, so can put a state that dispersion binds, as it does a large adsorbed molecule, far too high. The methods' agreement is therefore also counted without it."], "members": [{"member": "Cl", "r²SCAN+rVV10": 0.02, "rev-vdW-DF2": 0.04, "RPBE": 0.03}, {"member": "Br", "r²SCAN+rVV10": -0.01, "rev-vdW-DF2": 0.01, "RPBE": 0.01}], "agreement": {"margin": 0.03, "all methods but RPBE": {"on_each_member's_sign": {"agree": 0, "disagree": 0, "too_close_to_tell": 2}, "on_each_pair's_order": {"agree": 0, "disagree": 0, "too_close_to_tell": 1}}, "all methods": {"on_each_member's_sign": {"agree": 0, "disagree": 0, "too_close_to_tell": 2}, "on_each_pair's_order": {"agree": 0, "disagree": 0, "too_close_to_tell": 1}}, "rev-vdW-DF2 against r²SCAN+rVV10": {"on_each_member's_sign": {"agree": 0, "disagree": 0, "too_close_to_tell": 2}, "on_each_pair's_order": {"agree": 0, "disagree": 0, "too_close_to_tell": 1}, "mean_difference": 0.02, "mean_absolute_difference_as_percent_of_the_mean_size": null, "mean_absolute_difference_in_changes_between_members_as_percent_of_their_mean_size": null}, "RPBE against r²SCAN+rVV10": {"on_each_member's_sign": {"agree": 0, "disagree": 0, "too_close_to_tell": 2}, "on_each_pair's_order": {"agree": 0, "disagree": 0, "too_close_to_tell": 1}, "mean_difference": 0.015, "mean_absolute_difference_as_percent_of_the_mean_size": null, "mean_absolute_difference_in_changes_between_members_as_percent_of_their_mean_size": null}}}, {"quantity": "the desorption energy of the lowest adsorbed product found, in eV", "methods_and_checks": ["Plane-wave PAW DFT on slabs in the DFT code, with no zero-point terms. A learned potential proposed the structures, r²SCAN+rVV10 converged them, and any other method is a single point on those. This sort of step hasn't been checked against measurements. In a related check of 14 measured bonds of H, O, Cl and I atoms to metals, r²SCAN+rVV10 overbound by a mean 12% (28% in the four with a halogen), where RPBE erred by 5%. RPBE has no dispersion term, so can put a state that dispersion binds, as it does a large adsorbed molecule, far too high. The methods' agreement is therefore also counted without it."], "members": [{"member": "Cl", "r²SCAN+rVV10": 2.44, "rev-vdW-DF2": 1.99, "RPBE": 1.06}, {"member": "Br", "r²SCAN+rVV10": 2.5, "rev-vdW-DF2": 2.06, "RPBE": 1.1}], "agreement": {"margin": 0.03, "all methods but RPBE": {"on_each_member's_sign": {"agree": 2, "disagree": 0}, "on_each_pair's_order": {"agree": 1, "disagree": 0}}, "all methods": {"on_each_member's_sign": {"agree": 2, "disagree": 0}, "on_each_pair's_order": {"agree": 1, "disagree": 0}}, "rev-vdW-DF2 against r²SCAN+rVV10": {"on_each_member's_sign": {"agree": 2, "disagree": 0}, "on_each_pair's_order": {"agree": 1, "disagree": 0}, "mean_difference": -0.445, "mean_absolute_difference_as_percent_of_the_mean_size": 18.0, "mean_absolute_difference_in_changes_between_members_as_percent_of_their_mean_size": 16.7}, "RPBE against r²SCAN+rVV10": {"on_each_member's_sign": {"agree": 2, "disagree": 0}, "on_each_pair's_order": {"agree": 1, "disagree": 0}, "mean_difference": -1.39, "mean_absolute_difference_as_percent_of_the_mean_size": 56.3, "mean_absolute_difference_in_changes_between_members_as_percent_of_their_mean_size": 33.3}}}, {"quantity": "the reaction energy, to the product in the gas, in eV", "methods_and_checks": ["Plane-wave PAW DFT on slabs in the DFT code, with no zero-point terms. A learned potential proposed the structures, r²SCAN+rVV10 converged them, and any other method is a single point on those. This sort of step hasn't been checked against measurements. In a related check of 14 measured bonds of H, O, Cl and I atoms to metals, r²SCAN+rVV10 overbound by a mean 12% (28% in the four with a halogen), where RPBE erred by 5%. RPBE has no dispersion term, so can put a state that dispersion binds, as it does a large adsorbed molecule, far too high. The methods' agreement is therefore also counted without it."], "members": [{"member": "Cl", "r²SCAN+rVV10": 2.46, "rev-vdW-DF2": 2.03, "RPBE": 1.08}, {"member": "Br", "r²SCAN+rVV10": 2.49, "rev-vdW-DF2": 2.06, "RPBE": 1.11}], "agreement": {"margin": 0.03, "all methods but RPBE": {"on_each_member's_sign": {"agree": 2, "disagree": 0}, "on_each_pair's_order": {"agree": 0, "disagree": 0, "too_close_to_tell": 1}}, "all methods": {"on_each_member's_sign": {"agree": 2, "disagree": 0}, "on_each_pair's_order": {"agree": 0, "disagree": 0, "too_close_to_tell": 1}}, "rev-vdW-DF2 against r²SCAN+rVV10": {"on_each_member's_sign": {"agree": 2, "disagree": 0}, "on_each_pair's_order": {"agree": 0, "disagree": 0, "too_close_to_tell": 1}, "mean_difference": -0.43, "mean_absolute_difference_as_percent_of_the_mean_size": 17.4, "mean_absolute_difference_in_changes_between_members_as_percent_of_their_mean_size": 0.0}, "RPBE against r²SCAN+rVV10": {"on_each_member's_sign": {"agree": 2, "disagree": 0}, "on_each_pair's_order": {"agree": 0, "disagree": 0, "too_close_to_tell": 1}, "mean_difference": -1.38, "mean_absolute_difference_as_percent_of_the_mean_size": 55.8, "mean_absolute_difference_in_changes_between_members_as_percent_of_their_mean_size": 0.0}}}]}